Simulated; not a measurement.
{"formula": "Sc5Pb3", "space_group": "P6_3/mcm", "property": "the formation energy and the cohesive energy", "method": {"name": "the RPA on formation and cohesion, starting from the crystal as relaxed in r²SCAN", "program": "VASP 6.6.1", "as_run": ["VASP calculated the energy by the RPA, with exact exchange, on r²SCAN's orbitals, for the structure that r²SCAN relaxed, and moved no atom."], "by_quantity": ["formation energy, cohesive energy: RPA"], "in_general": "Exact exchange plus correlation in the random-phase approximation (RPA), on r²SCAN's orbitals, for the relaxed crystal, its elements and most free atoms, without vibrations. It takes metals and magnets. In our tests it missed 41 measured formation enthalpies by 0.05 eV per atom on average, and r²SCAN by 0.07. Twelve light insulators' cohesive energies were 0.1 to 0.4 eV per atom below the measurements in Goldzak et al. (2022). VASP gives the exchange and correlation energies. In a second check, our DFT code repeats them for the crystal and most elements, but no free atom. Our own scripts combine and extrapolate runs with several cutoffs, k-meshes, boxes and frozen cores.", "caveats": ["The error is judged from the changes with the k-mesh and from tests against a second program. The cohesive energy's error also has an allowance for the free atoms, which is largest, and partly a guess, for an open d shell. Both errors leave out the RPA's own error.", "The RPA's orbitals, r²SCAN's and not PBEsol's, were chosen here partly because they matched measured energies and volumes slightly better, in tests that may have included this crystal."]}, "notes": ["VASP calculated the energy by the RPA, with exact exchange, on r²SCAN's orbitals, for the structure that r²SCAN relaxed, and moved no atom.", "The exact exchange has a correction for the frozen outer core of Pb, from separate runs with and without those shells in the valence.", "The error is judged from the changes with the k-mesh and from tests against a second program. The cohesive energy's error also has an allowance for the free atoms, which is largest, and partly a guess, for an open d shell. Both errors leave out the RPA's own error. Between two forms of one formula the elements cancel, which usually leaves an error of 0.01 to 0.025 eV per atom. The calculations went as far as 24 k-points for Sc₅Pb₃, with reduced cutoffs on the finest mesh."], "structure": {"cell": {"a": 8.509, "c": 6.188}, "sites": [["Sc", "4d", "1/3", "2/3", 0], ["Sc", "6g", 0.2361, 0, 0.25], ["Pb", "6g", 0.6072, 0, 0.25]], "relaxed_in": "r²SCAN", "starting_structure": "a measured one from the Crystallography Open Database"}, "values": {"formation_energy_by_the_RPA_in_eV_per_atom": -0.55, "cohesive_energy_by_the_RPA_in_eV_per_atom": 4.14}, "notes_on_the_results": {"notes": ["Formation energy by the RPA: −0.55 ± 0.04 eV per atom, from hcp Sc (space group P6_3/mmc) and fcc Pb (space group Fm-3m), whose energies were found beforehand. Solid Sc and Pb are as r²SCAN+rVV10 relaxed them.", "r²SCAN itself gives a formation energy of −0.596 eV per atom.", "Cohesive energy by the RPA: 4.14 ± 0.17 eV per atom, from free atoms, without zero-point motion. For comparison, it gives 3.9 ± 0.3 for hcp Sc and 3.00 for fcc Pb, in eV per atom.", "r²SCAN itself gives a cohesive energy of 4.17 eV per atom. On the same structure as the RPA, exact exchange alone gives 1.2 eV per atom. All of these leave out spin–orbit coupling, which lowers a free atom of Pb, whose shell is open. That alone would make a measured cohesive energy lower, by up to about 0.55 eV per atom.", "Sc₅Pb₃ was run without spin, as is any gapless alloy with at most 0.5 μB on an atom and a net 0.15 per atom, and the error has no allowance for its moments."], "on_the_method": {"uncertainty_of_the_calculation": {"formation energy": "0.04 eV per atom", "cohesive energy": "0.17 eV per atom"}}}, "run_times": {"this_calculation": ["Choice of k-meshes, 2 runs: 1 s each on 4 vCPUs (AMD EPYC).", "VASP, r²SCAN ground state (16 atoms, 12×12×12 k-mesh): 20 min on 16 vCPUs (AMD EPYC).", "VASP, RPA@r²SCAN total energy with its ground state (16 atoms, 6 k-points, 460 eV cutoff, all bands, 307 eV response cutoff): 19 h on 32 vCPUs (Intel Xeon).", "VASP, EXX@r²SCAN energy with its ground state, 2 runs (16 atoms, 2×2×2 k-mesh): 3.6 to 7.0 min each on 16 vCPUs (AMD EPYC).", "VASP, RPA@r²SCAN total energy at reduced cutoffs with its ground state, 3 runs (16 atoms, 380 eV cutoff, bands to 167 eV, 114 eV response cutoff): from 18 min (6 k-points) to 2.4 h (24 k-points) on 32 vCPUs, summing to 3.2 h.", "Together these used 724 vCPU-hours."]}}